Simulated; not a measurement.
{"formula": "Ba2Pt4Zn5", "space_group": "Fmmm", "property": "orbital make-up of the electronic states", "method": {"name": "r²SCAN, with Löwdin's projections of the states", "program": "our DFT code", "known_error": "In our tests on 61 crystals, our DFT code and VASP agreed within 0.05 eV on a centre and 1 point on a share nine times in ten, but another choice of orbitals often changes a share by 10 to 60% of itself, and typically moves a centre by 0.1 eV, or by 0.3 for an early metal's d and 0.7 for a metal's p."}, "notes": ["Our DFT code projects the states on free atoms' orbitals, made orthogonal by Löwdin's method, and our own script averages over energy, so counts and shares are approximate.", "A shell's centre is the mean energy of the middle 80% of its filled states, over all its element's atoms, and its marks are the means around their 10% and 90% points. Its count includes its share of the bonds, so a formally empty shell has one too.", "In our tests against measurement (in arXiv:1505.05245 and arXiv:2007.11150), r²SCAN put the d states of Zn and Cd 1.6 to 3.2 eV too high.", "Energies are from the Fermi level, and states are counted down to −12 eV, or −17 for Ba 5p and Zn 3d. A shell may have gaps between its marks, so its centre is a mean and needn't be a level. Weight in a distant band can pull a mark far out, and the centre too.", "Densities of states are of both spins, and are converged to about 5%, except beside narrow peaks and in dips. Those at the Fermi level are averaged over about 0.1 eV, so beside a steep edge they take in its tail.", "The empty d shell of Ba is projected on for the shares, and not for the counts.", "The d shell of Ba is wide enough to take in part of the neighbours' states, so its weight at the Fermi level can be too high.", "These states are calculated without spin–orbit coupling, which would split Ba 5p and Pt 5d."], "caution": "Some of these results are doubtful; see the notes after them.", "values": {"filled_shells": {"Ba 5p": {"electrons_per_atom": 6.0, "centre_eV": -13.51, "lower_mark_eV": -13.7, "upper_mark_eV": -13.1}, "Pt 5d": {"electrons_per_atom": 9.4, "centre_eV": -2.94, "lower_mark_eV": -4.8, "upper_mark_eV": -1.8}, "Zn 3d": {"electrons_per_atom": 10.0, "centre_eV": -7.31, "lower_mark_eV": -7.7, "upper_mark_eV": -6.8}}, "states_at_the_fermi_level_per_eV_per_atom": 0.26, "mean_states_per_eV_per_atom_in_ranges_from_the_fermi_level": {"−1.5 to 0 eV": 0.34, "−0.3 to 0 eV": 0.24, "0 to 0.3 eV": 0.36, "0 to 1.5 eV": 0.4}, "shares_at_the_fermi_level_percent": {"Ba 5d": 30, "Pt 5d": 16, "Zn 3d": 1, "the rest": 52}, "states_at_the_fermi_level_per_eV_per_atom_of_its_element": {"Ba 5d": 0.43, "Pt 5d": 0.12, "Zn 3d": 0.006}}, "structure": {"cell": {"a": 5.764, "b": 10.588, "c": 15.008}, "sites": [["Ba", "8i", 0, 0, 0.3497], ["Pt", "16m", 0, 0.1566, 0.1249], ["Zn", "4a", 0, 0, 0], ["Zn", "8e", 0.25, 0.25, 0], ["Zn", "8f", 0.25, 0.25, 0.25]], "relaxed_in": "r²SCAN", "starting_structure": "a calculated one from the Alexandria database"}, "ground_state": {"method": "r²SCAN", "program": "our DFT code", "energy_above_hull_meV_per_atom": 54, "magnetic_order": "none"}, "notes_on_the_results": {"notes": ["Within 1.5 eV of the Fermi level the density of states, per eV and atom and averaged over about 0.1 eV, is highest (0.59) at the upper end of that range. Within 1.5 eV of the Fermi level it is lowest (0.23) at −0.15 eV.", "The rest of the states lies in shells that aren't named, such as most elements' outer s, or in no orbital, as between the atoms. At the Fermi level it is so large that the named shells are a poor description. Most metals' empty p shells aren't projected on, so their neighbours' counts and shares take in part of that weight."]}, "run_times": {"this_property": ["Our DFT code, r²SCAN single point with density of states, 2 runs (11 atoms, 8×8×8 k-mesh, 14×14×14 k-mesh for the density of states): 50 s each on 16 vCPUs (AMD EPYC).", "Of these, the runs added for the analysis of the shells (methods run: r²SCAN) used 13 vCPU-minutes.", "Of these, the runs added for the analysis of the Fermi level (methods run: r²SCAN) used 13 vCPU-minutes.", "A calculation may also rest on runs that weren't added for it."]}}